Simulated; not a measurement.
{"formula": "Cr3FeNi12", "space_group": "P4/mmm", "property": "orbital make-up of the electronic states", "method": {"name": "r²SCAN, with Löwdin's projections of the states", "program": "our DFT code", "known_error": "In our tests on 61 crystals, our DFT code and VASP agreed within 0.05 eV on a centre and 1 point on a share nine times in ten, but another choice of orbitals often changes a share by 10 to 60% of itself, and typically moves a centre by 0.1 eV, or by 0.3 for an early metal's d and 0.7 for a metal's p."}, "notes": ["Our DFT code projects the states on free atoms' orbitals, made orthogonal by Löwdin's method, and our own script averages over energy, so counts and shares are approximate.", "A shell's centre is the mean energy of the middle 80% of its filled states, over all its element's atoms, and its marks are the means around their 10% and 90% points. Its count includes its share of the bonds, so a formally empty shell has one too.", "Energies are from the Fermi level, and states are counted down to −12 eV, or −17 for Cr 3d. A shell may have gaps between its marks, so its centre is a mean and needn't be a level. Weight in a distant band can pull a mark far out, and the centre too.", "Densities of states are of both spins, and are converged to about 5%, except beside narrow peaks and in dips. Those at the Fermi level are averaged over about 0.1 eV, so beside a steep edge they take in its tail.", "The rest of the states lies in shells that aren't named, such as most elements' outer s, or in no orbital, as between the atoms. Most metals' empty p shells aren't projected on, so their neighbours' counts and shares take in part of that weight.", "The remaining notes are on the crystal's structure and ground state.", "r²SCAN puts the magnetic metals Cr, Fe and Co too low in energy beside many of their compounds, so one that has been made can seem unstable, most of all where that element is among its competing phases.", "r²SCAN can give a metal moments that are too large, or that the real one lacks, and can choose the wrong order."], "structure": {"cell": {"a": 3.525, "c": 14.114}, "sites": [["Cr", "1a", 0, 0, 0], ["Cr", "2g", 0, 0, 0.2491], ["Fe", "1b", 0, 0, 0.5], ["Ni", "1c", 0.5, 0.5, 0], ["Ni", "1d", 0.5, 0.5, 0.5], ["Ni", "2h", 0.5, 0.5, 0.251], ["Ni", "4i", 0, 0.5, 0.1255], ["Ni", "4i", 0, 0.5, 0.3771]], "relaxed_in": "r²SCAN", "starting_structure": "a calculated one from the Alexandria database"}, "values": {"filled_shells": {"Cr 3d": {"electrons_per_atom": 5.1, "centre_eV": -2.24, "lower_mark_eV": -4.6, "upper_mark_eV": -0.4}, "Fe 3d": {"electrons_per_atom": 6.6, "centre_eV": -3.74, "lower_mark_eV": -5.5, "upper_mark_eV": -1.3}, "Ni 3d": {"electrons_per_atom": 8.8, "centre_eV": -2.23, "lower_mark_eV": -4.0, "upper_mark_eV": -0.7}}, "states_at_the_fermi_level_per_eV_per_atom": 1.06, "mean_states_per_eV_per_atom_in_ranges_from_the_fermi_level": {"−1.5 to 0 eV": 1.68, "−0.3 to 0 eV": 1.06, "0 to 0.3 eV": 0.99, "0 to 1.5 eV": 0.72}, "shares_at_the_fermi_level_percent": {"Ni 3d": 69, "Cr 3d": 24, "Fe 3d": 1, "the rest": 6}, "states_at_the_fermi_level_per_eV_per_atom_of_its_element": {"Cr 3d": 1.37, "Fe 3d": 0.16, "Ni 3d": 0.98}}, "ground_state": {"method": "r²SCAN", "program": "our DFT code", "energy_above_hull_meV_per_atom": 23, "magnetic_order": "ferromagnetic"}, "notes_on_the_results": {"notes": ["Within 1.5 eV of the Fermi level the density of states, per eV and atom and averaged over about 0.1 eV, is highest (2.41) at −1.30 eV. Within 1.5 eV of the Fermi level it is lowest (0.44) at +0.55 eV."]}, "run_times": {"this_property": ["Our DFT code, r²SCAN single point with density of states (16 atoms, 300 k-points, 1,805-point k-mesh for the density of states, spin-polarised): 80 s on 16 vCPUs (AMD EPYC)."]}}